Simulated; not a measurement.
{"formula": "Rb3Ce2BiSe6", "space_group": "C2/m", "property": "magnetic ordering temperature, exchange couplings and magnons", "method": {"name": "r²SCAN+rVV10 fit to collinear orders' energies, with a classical Monte Carlo", "program": "The DFT code and UppASD 6.0.2", "known_error": "Our tests had too few crystals with such spins to give its error."}, "notes": ["These values belong to the calculated collinear order, which may well not be the real one, and another order would have others.", "The couplings are from the energies of collinear orders, with the relaxed crystal held. 16 runs were made, in cells of up to 24 atoms. The k-meshes have 12 to 27 points.", "The Curie–Weiss temperature is much rougher than an ordering temperature, and can have the wrong sign where couplings compete.", "With the same couplings, quantum spins S would have mean-field and Curie–Weiss temperatures (S + 1)/S times as large as these classical ones.", "The remaining notes are on the crystal's structure and ground state.", "r²SCAN leaves the 4f electron of trivalent Ce at the Fermi level, which can make an insulator a metal. A partly filled 4f shell has several states in r²SCAN, and a calculation can end in one that is up to 0.1 eV per atom above the lowest.", "With spin–orbit coupling a gap in r²SCAN+rVV10 is usually too narrow, so it needn't be nearer the real one than the gap without.", "r²SCAN+rVV10 can choose the wrong magnetic order, or give one to a crystal that really has none."], "caution": "Some of these results are doubtful; see the notes after them.", "structure": {"cell": {"a": 7.554, "b": 13.077, "c": 8.283, "beta": 107.67}, "sites": [["Rb", "2a", 0, 0, 0], ["Rb", "4g", 0, 0.3339, 0], ["Ce", "4h", 0, 0.1667, 0.5], ["Bi", "2d", 0, 0.5, 0.5], ["Se", "4i", 0.2364, 0, 0.7037], ["Se", "8j", 0.2335, 0.3343, 0.7039]], "relaxed_in": "r²SCAN+rVV10", "starting_structure": "a calculated one from the Alexandria database"}, "values": {"neel_temperature_K": null}, "ground_state": {"method": "r²SCAN+rVV10", "program": "dft", "energy_above_hull_meV_per_atom": 0, "magnetic_order": "antiferromagnetic"}, "notes_on_the_results": {"notes": ["Those differ slightly, which adds to the error of any difference between the runs, and can by itself fail a check.", "The fit is too poor for any of the figures below to be given as a value. Such a misfit comes from couplings of more than two spins, from orbitals that are filled differently in different orders, or from longer couplings than could be fitted.", "They are fitted to E = −Σ J e·e over pairs of unit vectors, so a positive J favours parallel spins. There are 7 couplings, out to 8.7 Å, which take in those of longer bonds. Of the couplings, 5 are too small to tell from none, and taken as none. The fit has no separate term for one bond within that reach, at 8.72 Å, so its coupling is either missing or taken in by others. The fit misses the energies by 35 meV per spin, where those energies span 210 meV per spin. The spins are Ce 1.0 μB, by the orders' net moments. Spin–orbit coupling is left out, and the functional describes the f moments of Ce badly, so what follows may be far from the truth.", "The chief couplings in meV, each with the first atom's number of such neighbours and how their spins lie: Ce–Ce +55.0 (1 at 4.36 Å, opposed), −52.1 (2 at 4.36 Å, opposed).", "All of one atom's couplings add up to: Ce +49.3 meV. In such a sum each counts as positive where it favours this order. In the model, parallel spins lie 49 meV per spin above this order, with the structure held.", "Cooled in UppASD, the model ends in a spiral or canted state, 55 meV per spin below this order. That gain is 69.1% of the cooled state's energy. In that state the Ce–Ce pairs at 4.36 Å that are opposed in this order have a mean cosine of −0.33. The gain is under twice what the fit misses its own energies by, so it doesn't show which state is really lower.", "In a classical Monte Carlo (UppASD) the cooled state orders at 222 K, against 616 K in mean field. That state isn't the collinear order that was calculated. In one direction its order has next to no stiffness, since its layers or chains are hardly coupled or since couplings cancel, and a lone layer or chain of such spins never quite orders. So the Monte Carlo's figure is only an estimate: the temperature at which the order spreads across the finite sample that was simulated, or across one of its layers. Whether and where the real crystal orders would depend on its anisotropy and on quantum fluctuations, which are left out. The Curie–Weiss temperature is −191 K for these classical spins.", "The remaining notes are on the crystal's structure and ground state.", "Beside the open 4f shell of trivalent Ce, the gap in r²SCAN+rVV10 usually opens at the 4f levels, and one of this size was typically a third of HSE06's in our tests."]}, "run_times": {"this_property": ["r²SCAN+rVV10 single point, 2 runs (12 atoms, 3×3×3 k-mesh, spin-polarised): 2.7 to 3.9 min each on 4 vCPUs (Intel Xeon).", "r²SCAN+rVV10 single point, 9 runs (24 atoms, 12 k-points, spin-polarised): 59 s to 7.0 min each on 16 vCPUs, summing to 31 min.", "r²SCAN+rVV10 single point, 5 runs (24 atoms, 18 k-points, spin-polarised): 14 to 33 s each on 16 vCPUs, summing to 1.9 min.", "UppASD, classical Heisenberg Monte Carlo temperature scan with the model's ground state (2 spins and 3 couplings per cell, supercells of some thousands of spins): 40 s on 16 vCPUs (Intel Xeon).", "Together these used 9.5 vCPU-hours."]}}